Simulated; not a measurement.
{"formula": "CoCrO4", "space_group": "I4_1md", "property": "magnetic ground state among collinear orders", "method": {"name": "r²SCAN+U (U = 2.3 eV on Co and 1 eV on Cr)", "program": "dft", "known_error": "On oxides and halides with a U in our tests, it told rightly whether a magnet has a net moment or is an antiferromagnet in 158 of 184, missed measured ordered moments by 0.3 μB on average, and gave an order to 10 of 11 that really have none. Its competing phases and elements may have used any of our builds. Put on one zero, their energies agreed within 0.13 meV per atom in nine of ten, but about one magnetic run in fifty ended in another state."}, "notes": ["The moments are spins alone, and a site's is that within a sphere whose radius is about 0.4 of its atom's shortest bond.", "A label such as O1 counts that element's sites, in the structure's order.", "The polarisation is averaged over about 0.1 eV."], "caution": "Some of these results are doubtful; see the notes after them.", "values": {"magnetic_order": "ferromagnetic", "kind_of_order_is_decided_in_this_method": true, "net_moment_μB_per_formula_unit": 1.0, "magnetisation_T": 0.22, "site_moments_μB": {"Co": -0.21, "Cr": 1.68, "O1": -0.22, "O2": -0.17}, "spin_polarisation_at_fermi_level_percent": 100, "whole_band_gap_of_the_insulating_spin_eV": 2.44, "list_of_orders": [{"order": "parallel spins", "energy_meV_per_magnetic_atom": 0}, {"order": "spins opposed in half of the Co–Cr pairs at 2.86 Å, 3/4 at 3.39 Å and 1/4 of the Cr–Cr pairs at 3.39 Å (0.2 μB on only half of the Co)", "energy_meV_per_magnetic_atom": 88}, {"order": "spins opposed in half of the Cr–Cr pairs at 3.39 Å (0.1 μB on Co)", "energy_meV_per_magnetic_atom": 114}, {"order": "spins opposed in all of the Co–Cr pairs at 2.86 Å, half at 3.39 Å and half of the Cr–Cr pairs at 3.39 Å (0.2 μB on only half of the Co)", "energy_meV_per_magnetic_atom": 121}]}, "structure": {"cell": {"a": 6.144, "c": 5.728}, "sites": [["Co", "4a", 0, 0, 0], ["Cr", "4a", 0, 0, 0.5008], ["O", "8b", 0, 0.3031, -0.0007], ["O", "8b", 0, 0.3043, 0.498]], "relaxed_in": "r²SCAN+U (U = 2.3 eV on Co and 1 eV on Cr)", "starting_structure": "a calculated one from the Alexandria database"}, "ground_state": {"method": "r²SCAN+U", "program": "dft", "energy_above_hull_meV_per_atom": 109}, "notes_on_the_results": {"notes": ["By their coarse meshes of k-points, the list's energies can be several meV off.", "The crystal lies 109 meV per atom above another structure of this formula, a measured one (COD 1008104) in space group Cmcm.", "This is the lowest state found from 18 collinear starts. The list's distances and energies, per Cr, are from rougher runs with fewer k-points, on the structure relaxed from parallel spins. With the two compared states relaxed and with the full k-points, the best other state lies 74 meV per Cr higher. The list leaves out further states, from +139 up.", "The electrons with a U may settle in several states, and this is the lowest that a search found in this cell. A run that starts from free atoms' orbitals, with high parallel spins, ends instead in another metallic state. That lies 81 meV per atom above the lowest state that a search of the orbitals finds, with both on a starting guess that a learned potential had relaxed and DFT hadn't.", "It is a half-metal, with its gap in the minority spin.", "The crystal comes out as a metal with its U, which suits insulators: a U favours moments, and an order of charges or orbitals that would open a gap can be missed."]}}